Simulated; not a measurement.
{"material": "amorphous SiO₂/largely crystalline HfO₂ with an oxide layer of Sm", "family": "dipole layers between amorphous silica and largely crystalline hafnia", "design": {"dopant": "Sm", "codopant": null, "share": 50}, "added_cations_1e14_per_cm2": {"Sm": 7.26}, "method": "Learned potentials made this structure. NEP89 quenched the two films, and PET-MAD relaxed them, and then, with every mass set to 25 u, melted the middle of the stack at 5000 K, held it at 3200 K for 4.5 ps, cooled it to 1400 K in 9 ps and then to 100 K, and relaxed it. r²SCAN in our DFT code at 500 eV (PAW, Γ point, dipole correction) then relaxed it for up to 12 steps, towards 0.12 eV/Å. Atoms tagged 0 stayed where the potentials put them, and those tagged 2 moved as one body. The undoped stacks' and crystalline oxides' values were calculated beforehand in our DFT code, with the same PAW files. A threshold shift is the vacuum step of a blank, which is the same stack with a layer of HfO₂, less this stack's. The learned potential is poor for open 4f shells, so it melted Y in place of Sm, and only the DFT relaxation tells the two apart. There Sm is trivalent, with its 4f electrons held in the core, so their levels are left out of the gap.", "check_against_measurements": "This method missed its check: for six elements, differences between mean shifts were 0.32 V off, where 0.25 was allowed and predicting no change gives 0.44. That supports a large change's direction, and not its size. The other quantities are unchecked. No measured shift was compared for Sm.", "limits": "There is no silicon channel, gate metal or fixed charge, and the layer was put at the interface by hand. The potentials have no explicit long-range electrostatics. PET-MAD's energies favour large dipoles more than r²SCAN's do, so it probably exaggerates differences between layers. The slab's free faces can set its gap. The melt's height is fixed by an assumed volume for each oxide, which the added thickness mostly repeats.", "note": "This is one small glass. Its step scatters from glass to glass by 0.6 to 1.2 V, depending on the layer, so only the mean of many is a prediction. A state's shares are as our DFT code divides it among the atoms, and another division would give other shares.", "caution": "Some of these results are doubtful; see the notes after them.", "zero_of_the_shifts": "The blank only adds HfO₂ to HfO₂, which should shift nothing, yet its vacuum step lies 0.26 ± 0.05 V from that of the stack with no layer, for an unknown cause. So the zero of these shifts is unsure by about that much, and those from the blank were mostly more negative than the measured ones.", "threshold_shift_of_all_cells_V": {"mean": -0.612, "standard_error": 0.08, "cells": 127, "mean_from_the_stack_with_no_layer": -0.344}, "r2SCAN": {"vacuum_step_hafnia_less_silica_eV": -0.164, "slab_gap_eV": 3.627, "highest_filled_state_shares": {"O": 0.94, "Si": 0.0, "Hf": 0.02, "Sm": 0.04}, "lowest_empty_state_shares": {"O": 0.59, "Si": 0.39, "Hf": 0.0, "Sm": 0.02}, "threshold_shift_V": -0.802, "largest_force_left_eV_per_angstrom": 0.113, "dopants": {"Sm": {"effective_coordination_number": 5.25, "oxygen_bond_angstrom": 2.313, "share_of_its_oxygens_on_Si": 0.38, "share_of_its_oxygens_on_Hf": 0.56}}, "Si_O_Si_bridges": 43, "oxygens_on_one_Si": 9, "O_O_bonds": 0}, "HSE06_on_that_structure": {"vacuum_step_hafnia_less_silica_eV": -0.239, "slab_gap_eV": 4.611}, "structure_from_the_learned_potentials": {"cell_angstrom": [10.5, 10.5, 29.0], "elements": "O Si Si Si O O O Si O O O O O O O Si O O Si Si O O Si O O Si O O Si O Si O Si O Si O O O Si O O O O O Si Si O O O Si O O O O Si O O Si O O O O O Si O Si O Si Si Si O O O O Hf O O O Hf Hf O Hf O Hf Hf O O Hf O O O O Hf O O O O Hf Hf O O O Hf O O Hf O O O O Hf O Hf Hf O O Hf Hf Hf O O O O O O O O O Hf O O Hf Hf Hf Hf O O O O Hf O O O O O O O Sm Sm O Sm O Sm O O Sm O Sm O Sm O O Sm O", "tags": "00010101100101010011101101110001011110000001000010010101011110101100010112121211111222221212111212222222112122211212121121221211112122121122211111111111111111111111", "positions_angstrom": [[7.743, 0.365, 5.384], [9.655, 6.299, 8.003], [7.18, 1.645, 6.259], [8.638, 6.341, 10.944], [1.966, 5.513, 5.586], [2.712, 3.879, 9.549], [10.245, 7.582, 7.218], [2.23, 9.361, 10.157], [2.724, 0.336, 10.664], [6.762, 8.245, 5.189], [7.498, 1.3, 7.837], [9.277, 10.378, 11.629], [8.402, 5.485, 7.352], [4.097, 9.573, 13.083], [0.429, 5.288, 7.924], [0.12, 7.562, 14.433], [3.124, 0.401, 6.61], [3.268, 7.054, 7.348], [10.061, 8.966, 11.815], [3.295, 4.154, 11.063], [7.053, 6.188, 10.588], [9.973, 4.476, 5.632], [5.484, 6.155, 10.824], [5.208, 7.199, 12.031], [5.882, 6.712, 7.177], [2.184, 5.881, 13.248], [0.29, 8.837, 13.28], [7.23, 10.25, 9.973], [1.796, 0.036, 7.48], [5.55, 1.588, 6.06], [4.544, 6.226, 7.935], [0.728, 9.027, 10.671], [3.195, 3.532, 8.027], [9.373, 6.599, 9.526], [2.26, 1.436, 11.739], [7.466, 1.696, 12.032], [1.953, 0.958, 13.217], [1.057, 1.199, 8.375], [6.973, 10.341, 8.386], [4.412, 6.795, 5.05], [4.245, 4.676, 7.552], [9.366, 8.758, 5.198], [4.045, 2.17, 8.135], [4.828, 4.688, 11.16], [7.913, 9.271, 5.779], [8.308, 4.665, 5.955], [7.144, 5.593, 5.151], [2.264, 9.379, 8.526], [0.876, 2.017, 10.996], [2.872, 6.86, 5.77], [5.365, 10.351, 8.028], [4.706, 6.561, 9.476], [7.734, 9.245, 7.427], [3.27, 8.351, 10.821], [6.051, 6.814, 5.565], [9.477, 2.784, 9.542], [7.751, 3.126, 5.929], [7.633, 0.149, 11.553], [1.147, 8.111, 15.55], [0.673, 6.213, 13.669], [9.01, 7.746, 11.7], [1.903, 3.441, 7.015], [9.001, 5.066, 11.808], [0.908, 4.65, 6.492], [2.284, 5.212, 11.75], [3.948, 8.184, 12.297], [0.64, 10.018, 6.509], [0.274, 8.526, 6.018], [4.538, 0.976, 7.178], [0.308, 2.034, 9.488], [1.712, 7.989, 5.38], [6.842, 9.769, 12.624], [6.901, 7.806, 16.517], [2.128, 5.821, 22.129], [9.746, 9.34, 19.818], [10.101, 2.326, 21.922], [5.549, 2.454, 18.003], [2.128, 9.322, 22.132], [4.695, 2.476, 19.816], [4.743, 5.837, 19.874], [8.746, 7.526, 20.118], [9.652, 2.352, 19.765], [6.504, 4.659, 15.913], [3.594, 9.32, 23.529], [6.258, 0.577, 22.427], [7.374, 2.329, 22.13], [4.846, 5.827, 21.945], [6.258, 7.575, 22.427], [0.556, 9.237, 18.183], [4.889, 0.574, 23.902], [2.829, 3.617, 16.736], [7.704, 4.077, 23.946], [9.874, 5.811, 19.751], [8.734, 4.15, 19.923], [8.667, 0.586, 20.069], [7.371, 9.327, 22.132], [4.145, 9.857, 15.732], [3.594, 2.32, 23.529], [8.851, 2.326, 23.51], [10.143, 7.576, 23.877], [7.703, 0.578, 23.945], [10.099, 5.825, 21.922], [3.593, 5.821, 23.527], [4.846, 9.326, 21.946], [0.787, 7.594, 20.219], [1.584, 0.516, 18.268], [2.446, 7.57, 23.945], [0.774, 0.524, 20.197], [2.446, 4.071, 23.945], [4.889, 7.572, 23.902], [1.014, 0.571, 22.41], [5.693, 9.098, 18.261], [1.906, 7.676, 18.45], [1.014, 4.07, 22.407], [3.427, 7.394, 19.866], [2.446, 0.57, 23.95], [4.285, 1.394, 16.594], [8.851, 5.824, 23.509], [1.846, 3.899, 18.485], [1.006, 5.76, 18.3], [10.144, 4.072, 23.878], [8.594, 5.988, 18.086], [10.141, 0.575, 23.878], [4.889, 4.074, 23.903], [0.759, 4.02, 20.278], [4.847, 2.327, 21.946], [5.576, 0.583, 20.146], [6.176, 0.721, 16.124], [4.576, 9.171, 19.875], [3.154, 1.746, 18.724], [2.129, 2.319, 22.131], [7.367, 7.55, 18.528], [1.013, 7.572, 22.407], [8.85, 9.325, 23.51], [4.902, 8.195, 16.513], [7.373, 5.826, 22.13], [8.399, 2.31, 18.117], [0.559, 2.346, 18.214], [7.704, 7.575, 23.944], [6.258, 4.076, 22.428], [10.099, 9.325, 21.922], [5.958, 4.073, 20.267], [3.428, 6.976, 17.177], [4.223, 2.11, 14.809], [3.494, 4.257, 19.576], [5.999, 7.597, 20.305], [2.876, 4.833, 14.255], [2.249, 9.703, 14.575], [9.335, 2.984, 12.064], [5.052, 6.94, 14.97], [7.273, 4.159, 18.019], [2.869, 7.372, 13.217], [5.686, 0.474, 13.967], [9.115, 7.316, 14.775], [0.052, 2.986, 13.76], [7.182, 0.559, 18.203], [3.261, 2.71, 11.823], [4.33, 5.099, 15.949], [8.392, 9.259, 18.284], [1.89, 2.778, 14.727], [2.101, 0.86, 16.249], [3.055, 9.558, 18.585], [7.215, 6.449, 14.926], [5.798, 5.979, 18.232]]}, "structure_after_r2SCAN": {"cell_angstrom": [10.5, 10.5, 29.0], "elements": "O Si Si Si O O O Si O O O O O O O Si O O Si Si O O Si O O Si O O Si O Si O Si O Si O O O Si O O O O O Si Si O O O Si O O O O Si O O Si O O O O O Si O Si O Si Si Si O O O O Hf O O O Hf Hf O Hf O Hf Hf O O Hf O O O O Hf O O O O Hf Hf O O O Hf O O Hf O O O O Hf O Hf Hf O O Hf Hf Hf O O O O O O O O O Hf O O Hf Hf Hf Hf O O O O Hf O O O O O O O Sm Sm O Sm O Sm O O Sm O Sm O Sm O O Sm O", "tags": "00010101100101010011101101110001011110000001000010010101011110101100010112121211111222221212111212222222112122211212121121221211112122121122211111111111111111111111", "positions_angstrom": [[7.743, 0.365, 5.384], [9.655, 6.299, 8.003], [7.18, 1.645, 6.259], [8.579, 6.326, 10.927], [1.966, 5.513, 5.586], [2.691, 3.862, 9.532], [10.245, 7.582, 7.218], [2.207, 9.323, 10.153], [2.688, 0.297, 10.659], [6.762, 8.245, 5.189], [7.498, 1.3, 7.837], [9.232, 10.345, 11.619], [8.402, 5.485, 7.352], [4.062, 9.51, 12.997], [0.429, 5.288, 7.924], [0.049, 7.468, 14.409], [3.124, 0.401, 6.61], [3.268, 7.054, 7.348], [10.031, 8.933, 11.807], [3.279, 4.105, 11.045], [7.007, 6.208, 10.508], [9.973, 4.476, 5.632], [5.452, 6.1, 10.798], [5.158, 7.099, 12.031], [5.882, 6.712, 7.177], [2.1, 5.826, 13.199], [0.217, 8.77, 13.275], [7.22, 10.174, 9.958], [1.796, 0.036, 7.48], [5.55, 1.588, 6.06], [4.544, 6.226, 7.935], [0.702, 8.994, 10.667], [3.195, 3.532, 8.027], [9.37, 6.545, 9.532], [2.202, 1.408, 11.708], [7.248, 1.478, 12.086], [1.826, 0.935, 13.164], [1.057, 1.199, 8.375], [6.973, 10.341, 8.386], [4.412, 6.795, 5.05], [4.245, 4.676, 7.552], [9.366, 8.758, 5.198], [4.045, 2.17, 8.135], [4.828, 4.616, 11.124], [7.913, 9.271, 5.779], [8.308, 4.665, 5.955], [7.144, 5.593, 5.151], [2.264, 9.379, 8.526], [0.835, 2.017, 10.96], [2.872, 6.86, 5.77], [5.365, 10.351, 8.028], [4.658, 6.532, 9.475], [7.734, 9.245, 7.427], [3.247, 8.287, 10.773], [6.051, 6.814, 5.565], [9.459, 2.808, 9.436], [7.751, 3.126, 5.929], [7.569, -0.038, 11.563], [1.104, 7.942, 15.522], [0.573, 6.15, 13.566], [8.97, 7.727, 11.658], [1.903, 3.441, 7.015], [8.827, 5.066, 11.851], [0.908, 4.65, 6.492], [2.26, 5.167, 11.698], [3.899, 8.105, 12.261], [0.64, 10.018, 6.509], [0.274, 8.526, 6.018], [4.538, 0.976, 7.178], [0.292, 2.065, 9.45], [1.712, 7.989, 5.38], [6.86, 9.497, 12.602], [6.807, 7.639, 16.353], [2.007, 5.656, 22.034], [9.663, 9.154, 19.719], [9.98, 2.161, 21.827], [5.442, 2.403, 17.893], [2.008, 9.156, 22.037], [4.63, 2.346, 19.734], [4.7, 5.671, 19.771], [8.631, 7.36, 20.02], [9.582, 2.188, 19.665], [6.533, 4.579, 15.59], [3.473, 9.155, 23.434], [6.138, 0.412, 22.332], [7.253, 2.163, 22.035], [4.725, 5.661, 21.85], [6.138, 7.41, 22.333], [0.493, 9.099, 18.093], [4.768, 0.409, 23.807], [2.762, 3.475, 16.723], [7.584, 3.912, 23.851], [9.785, 5.666, 19.653], [8.662, 3.989, 19.777], [8.595, 0.411, 19.974], [7.25, 9.162, 22.037], [4.137, 9.801, 15.7], [3.473, 2.155, 23.434], [8.73, 2.16, 23.415], [10.022, 7.411, 23.782], [7.582, 0.413, 23.85], [9.979, 5.66, 21.827], [3.472, 5.655, 23.432], [4.725, 9.161, 21.851], [0.681, 7.445, 20.119], [1.519, 0.368, 18.225], [2.325, 7.405, 23.851], [0.683, 0.38, 20.114], [2.325, 3.905, 23.85], [4.769, 7.407, 23.808], [0.894, 0.406, 22.315], [5.622, 8.895, 18.168], [1.836, 7.524, 18.353], [0.893, 3.905, 22.312], [3.35, 7.208, 19.75], [2.325, 0.405, 23.855], [4.185, 1.337, 16.528], [8.73, 5.659, 23.415], [1.775, 3.753, 18.464], [0.949, 5.605, 18.227], [10.024, 3.907, 23.783], [8.579, 5.875, 17.957], [10.021, 0.41, 23.783], [4.769, 3.909, 23.808], [0.658, 3.853, 20.2], [4.726, 2.162, 21.851], [5.474, 0.422, 20.032], [6.111, 0.731, 16.018], [4.502, 8.984, 19.784], [3.088, 1.603, 18.666], [2.008, 2.154, 22.036], [7.298, 7.381, 18.373], [0.893, 7.406, 22.312], [8.729, 9.16, 23.415], [4.833, 8.079, 16.399], [7.252, 5.661, 22.036], [8.416, 2.116, 17.971], [0.51, 2.2, 18.128], [7.583, 7.41, 23.849], [6.138, 3.911, 22.333], [9.978, 9.16, 21.827], [5.884, 3.929, 20.182], [3.345, 6.887, 17.076], [4.1, 2.086, 14.759], [3.416, 4.104, 19.541], [5.916, 7.406, 20.196], [2.744, 4.761, 14.206], [2.203, 9.608, 14.531], [9.133, 2.89, 12.036], [4.884, 6.889, 14.819], [7.287, 4.0, 17.751], [2.776, 7.318, 13.145], [5.682, 0.501, 13.856], [9.054, 7.284, 14.782], [-0.227, 2.915, 13.78], [7.093, 0.381, 18.11], [3.24, 2.653, 11.775], [4.322, 4.957, 15.904], [8.352, 9.056, 18.151], [1.677, 2.717, 14.773], [2.03, 0.743, 16.21], [2.978, 9.42, 18.54], [7.098, 6.426, 14.51], [5.689, 5.79, 18.058]]}, "notes_on_the_results": {"known_limit": "Where our DFT code holds a lanthanide's 4f shell in the core, it uses pslibrary's PAW files with an added f projector. That projector was set by agreement with VASP, so a repeat in VASP isn't wholly independent. "}, "run_times": ["melt and quench of 2 cells with the learned potential PET-MAD, 64 runs (164 atoms): 2,172 to 5,386 s each on 4 vCPUs (AMD EPYC, Intel Xeon).", "r²SCAN relaxation in our DFT code, 128 runs (164 atoms): 154 to 1,190 s each on 16 vCPUs (AMD EPYC, Intel Xeon).", "HSE06 single point in our DFT code, 4 runs (164 atoms): 457 to 624 s each on 16 vCPUs (AMD EPYC)."]}